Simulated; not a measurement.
{"film": "amorphous In–Zn oxide (In:Zn = 1:1)", "defect": "an oxygen vacancy", "method": "Plane-wave PAW DFT in VASP 6.6.1, with the potentials In_d, Ga_d_GW, Zn, O and H, at 450 eV, in a periodic amorphous cell of about 72 metal atoms, made self-consistent at the one k-point (¼, ¼, ¼). Each run begins with a rough one in PBEsol, which in a charged cell gives a BRMIX warning, as it starts from neutral atoms. Every run is a single point at a structure that r²SCAN relaxed in our DFT code, in a cell that a learned potential had quenched. A defect's structure is a minimum from a search about one site. It needn't be the lowest there, nor its charge the stable one. The cell has one defect for about 100 O, and a uniform background cancels any charge. Its O are matched to the perfect film's by the least movement, which also names any vacant site, and a distance from the defect is from the nearest of that site and its H. r²SCAN and LAK are meta-GGAs, and HSE06 is a screened hybrid. A quadrupole coupling, as NMR sees it, is C_Q = eQV_zz/h, where V_zz is the largest principal value in size of the electric field gradient at the nucleus, with the atoms at rest and no spin. η is that tensor's asymmetry, from 0 to 1, and near 1 the sign of C_Q means little. Q is 2.85783 for ²H, −25.58 for ¹⁷O, 772 for ¹¹⁵In, 107 for ⁷¹Ga and 122 for ⁶⁷Zn, in mb (Pyykkö, Mol. Phys. 116, 1328, 2018), the last good to 8%. The cores are frozen, so their polarisation is left out. The atoms described are any H, any hydroxyl's O, the nearest metal to any H on metal and, where electrons are trapped, the nearby metal or pair of metals whose spheres gain most s electrons in r²SCAN. Beside an H, those must also match the metals that hold the electrons in our DFT code. If that leaves no O or no metal, the most changed one is added, which is that within 4 Å whose 1s level the defect moves most, up or down. In, Ga and Zn count as bonded to O within 2.65, 2.35 and 2.5 Å, and to H within 2.45, 2.2 and 2.25, and H to O within 1.3.", "film's_making": "The film is modelled by 7 cubic, periodic and stoichiometric cells of 162 atoms, with no surface and no hydrogen of their own. A learned potential cooled each from a melt, at 10 K/ps from 1,900 to 700 K, at no pressure. 5 more of this film's cells were dropped for beginning to crystallise. r²SCAN relaxed the cells to zero pressure, though a cube keeps a shear stress of about 1 GPa, and aged them: it put a vacancy (neutral, and +2) or a proton at each O, or a hydride beside each metal atom, relaxed, undid that and relaxed again, and kept any form that was over 0.04 eV lower with no O–O or metal–metal bond. A wider search can still find lower ones. A sputtered or ALD film isn't made so, and its structure may differ.", "known_errors": "Against PySCF's r²SCAN with all electrons in 11 small molecules, the gradients at In, Ga and Zn were on average 10 to 12% too small with the usual potentials, and 2 to 4% with semicore ones, which free the next s and p shells. With either they were about 4% too small at O, and 3% too large at H. In four cells of amorphous InGaZnO₄, semicore potentials raised In's by 10%, Ga's by 9% and Zn's by 4%. No value here is corrected for that. In five defects' cells with the usual potentials, a cutoff of 600 eV or four k-points moved an element's in r²SCAN by under 1% on average. No larger cell was tried, and no second code has repeated a film.", "lab_check": "Against seven measured couplings of Zn, Ga and O in crystalline oxides and hydroxides, r²SCAN's median miss was 20%, which misses our bar of 15%, LAK's 20% and HSE06's 18%. r²SCAN's were 20 to 26% too small at three Ga, 43% at the one Zn, and up to 17% too large at three O. With semicore potentials, which we tried afterwards, its median miss was 18%. We found none at In or H, or in a film.", "series": "Quadrupole couplings: oxygen vacancies in amorphous In–Zn oxide (In:Zn = 1:1)", "cell": {"name": "cell 5, site 148", "atoms_with_no_defect": "In36 Zn36 O90", "side_Å": 12.79, "film's_density_g/cm³": 6.32}, "charge": "0", "metals_about_the_vacant_site_in_the_perfect_film": "In4", "atoms_within_4_Å_of_the_defect_or_described_below,_by_their_numbers_in_this_cell,_xyz_in_Å": "the vacant site: 0.00 0.00 0.00; In 13: 0.15 -1.30 0.52; In 22: -0.65 0.13 -1.90; In 9: -1.00 1.32 1.73; In 7: 1.76 1.71 -0.14; O 115: -0.25 -0.59 2.55; O 78: -0.56 2.60 0.17; O 93: 1.29 1.55 1.92; O 126: 1.13 1.61 -2.11; O 75: -2.81 0.34 0.87; O 156: -1.30 -2.81 0.42; O 150: 1.87 -2.44 0.61; O 99: -2.24 -1.38 -1.71; O 145: 1.96 -1.13 -2.32; Zn 64: -2.85 -1.58 0.23; O 133: 3.30 0.29 0.18; O 109: -2.14 1.60 -2.27; Zn 50: 1.47 0.20 3.34; In 30: 3.38 -1.55 -0.81; Zn 49: -3.56 1.02 -0.97; Zn 71: -1.49 -3.18 -1.63", "nuclei": [{"nucleus": "¹⁷O of atom 78", "is": "the most changed O within 4 Å", "neighbours_(and_how_many_O_each_metal_has)": "In at 2.07 Å (5 O), In at 2.21 Å (6 O), In at 2.26 Å (6 O), In at 2.51 Å (5 O)", "from_the_defect_Å": 2.67, "in_the_perfect_film": "In at 2.08 Å (6 O), In at 2.15 Å (6 O), In at 2.17 Å (6 O), In at 2.59 Å (6 O)", "moved_from_there_Å": 0.17, "in_the_perfect_film_in_r²SCAN": {"C_Q_MHz": 2.66, "η": 0.86}, "C_Q_MHz": {"r²SCAN": -2.71, "LAK": -2.46, "HSE06": -2.92}, "η": {"r²SCAN": 0.46, "LAK": 0.44, "HSE06": 0.46}}, {"nucleus": "¹¹⁵In of atom 13", "is": "a metal with a share of the trapped electrons", "neighbours": "O at 2.07, 2.10 and 2.19 Å; nearest metal In at 2.92 Å", "from_the_defect_Å": 1.41, "in_the_perfect_film": "O at 2.05, 2.07, 2.09, 2.12 and 2.31 Å; nearest metal In at 3.08 Å", "moved_from_there_Å": 0.81, "s_electrons_gained_in_r²SCAN": 0.13, "in_the_perfect_film_in_r²SCAN": {"C_Q_MHz": 105, "η": 0.81}, "C_Q_MHz": {"r²SCAN": -209, "LAK": -225, "HSE06": -220}, "η": {"r²SCAN": 0.78, "LAK": 0.71, "HSE06": 0.76}}, {"nucleus": "¹¹⁵In of atom 22", "is": "a metal with a share of the trapped electrons", "neighbours": "O at 2.13, 2.14, 2.19 and 2.33 Å; nearest metal In at 2.92 Å", "from_the_defect_Å": 2.01, "in_the_perfect_film": "O at 2.09, 2.12, 2.13, 2.14 and 2.32 Å; nearest metal Zn at 3.04 Å", "moved_from_there_Å": 0.09, "s_electrons_gained_in_r²SCAN": 0.07, "in_the_perfect_film_in_r²SCAN": {"C_Q_MHz": -203, "η": 0.81}, "C_Q_MHz": {"r²SCAN": -201, "LAK": -212, "HSE06": -211}, "η": {"r²SCAN": 0.62, "LAK": 0.58, "HSE06": 0.64}}], "other_atoms_within_4_Å": {"columns": "the atom (and its neighbours), its distance from the defect in Å, C_Q in MHz in the perfect film in r²SCAN, the same here in r²SCAN, LAK and HSE06, and η here in r²SCAN", "rows": ["In 9 (5 O, was 6 O) 2.39 -182 -237 -234 -250 0.49", "In 7 (5 O, was 6 O) 2.46 -238 288 284 303 0.84", "O 115 (In2Zn2) 2.63 1.73 2.02 1.94 2.03 0.70", "O 93 (In3Zn) 2.79 2.98 3.09 2.89 3.27 0.56", "O 126 (In4) 2.89 2.63 3.04 2.74 3.26 0.80", "O 75 (InZn3) 2.96 -1.77 -1.96 -1.86 -2.07 0.78", "O 156 (In2Zn2) 3.13 2.95 2.52 2.40 2.63 0.89", "O 150 (In4) 3.13 -1.48 -1.04 -0.91 -1.09 0.69", "O 99 (InZn3) 3.13 -1.83 -1.52 -1.43 -1.53 0.24", "O 145 (In3) 3.24 3.57 4.00 3.72 4.29 0.29", "Zn 64 (4 O) 3.26 19.0 16.7 17.1 17.0 0.26", "O 133 (In3) 3.32 6.26 6.17 5.71 6.48 0.48", "O 109 (In2Zn2) 3.51 2.10 2.04 1.84 2.15 0.83", "Zn 50 (4 O) 3.65 -22.8 -21.0 -21.3 -21.9 0.18", "In 30 (6 O, was 5 O) 3.80 177 175 173 183 0.91", "Zn 49 (4 O) 3.82 -17.1 -17.6 -17.9 -18.3 0.40", "Zn 71 (4 O) 3.87 -17.9 20.1 20.6 20.7 0.84"]}, "run_times": ["r²SCAN ground state, with core levels and field gradients, in VASP, 2 runs (161 to 162 atoms): 653 to 1,143 s each on 16 vCPUs (AMD EPYC).", "LAK ground state, with core levels and field gradients, in VASP (161 atoms): 1,354 s on 16 vCPUs (AMD EPYC).", "HSE06 ground state, with core levels and field gradients, in VASP (161 atoms): 2,111 s on 16 vCPUs (AMD EPYC)."]}